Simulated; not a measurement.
{"formula": "LiTl2TaS4", "space_group": "C2", "property": "orbital make-up of the electronic states", "method": {"name": "r²SCAN+rVV10, with Löwdin's projections of the states", "program": "our DFT code", "known_error": "In our tests on 61 crystals, our DFT code and VASP agreed within 0.05 eV on a centre and 1 point on a share nine times in ten, but another choice of orbitals often changes a share by 10 to 60% of itself, and typically moves a centre by 0.1 eV, or by 0.3 for an early metal's d and 0.7 for a metal's p."}, "notes": ["Our DFT code projects the states on free atoms' orbitals, made orthogonal by Löwdin's method, and our own script averages over energy, so counts and shares are approximate.", "A shell's centre is the mean energy of the middle 80% of its filled states, over all its element's atoms, and its marks are the means around their 10% and 90% points. Its count includes its share of the bonds, so a formally empty shell has one too.", "Energies are from the valence-band top, and states are counted down to −17 eV. A shell may have gaps between its marks, so its centre is a mean and needn't be a level. Weight in a distant band can pull a mark far out, and the centre too.", "The shares of the highest filled and the lowest empty state are means over any states that are degenerate with them. Those within 0.3 eV can differ, since a flatter band nearby can outweigh that state.", "The rest of the states lies in shells that aren't named, such as most elements' outer s, or in no orbital, as between the atoms. Most metals' empty p shells aren't projected on, so their neighbours' counts and shares take in part of that weight.", "These states are calculated without spin–orbit coupling, which would split Ta 5d and Tl 6p.", "The remaining notes are on the crystal's structure and ground state.", "The gap in r²SCAN+rVV10 is typically 20 to 30% too narrow, by our tests.", "With spin–orbit coupling a gap in r²SCAN+rVV10 is usually too narrow, so it needn't be nearer the real one than the gap without."], "values": {"filled_shells": {"Tl 6s": {"electrons_per_atom": 1.9, "centre_eV": -4.01, "lower_mark_eV": -5.6, "upper_mark_eV": -0.8}, "Tl 6p": {"electrons_per_atom": 0.9, "centre_eV": null, "lower_mark_eV": null, "upper_mark_eV": -1.2}, "Ta 5d": {"electrons_per_atom": 3.6, "centre_eV": null, "lower_mark_eV": null, "upper_mark_eV": -1.4}, "S 3p": {"electrons_per_atom": 4.6, "centre_eV": -2.13, "lower_mark_eV": -3.9, "upper_mark_eV": -0.8}}, "shares_within_0.3_eV_of_the_valence_band_top_percent": {"S 3p": 66, "Tl 6s": 24, "Ta 5d": 5, "Tl 6p": 2, "the rest": 3}, "shares_within_0.3_eV_of_the_conduction_band_bottom_percent": {"Ta 5d": 42, "Tl 6p": 36, "S 3p": 12, "Tl 6s": 1, "the rest": 9}, "shares_of_the_highest_filled_state_percent": {"S 3p": 68, "Tl 6s": 24, "Ta 5d": 4, "Tl 6p": 1, "the rest": 3}, "shares_of_the_lowest_empty_state_percent": {"Tl 6p": 43, "Ta 5d": 37, "S 3p": 10, "the rest": 11}}, "structure": {"cell": {"a": 9.855, "b": 8.068, "c": 6.943, "beta": 131.02}, "sites": [["Li", "2a", 0, 0, 0], ["Tl", "2a", 0, 0.4228, 0], ["Tl", "2b", 0, 0.2579, 0.5], ["Ta", "2b", 0, 0.7725, 0.5], ["S", "4c", 0.1555, 0.9433, 0.4449], ["S", "4c", 0.2029, 0.6252, 0.8671]], "relaxed_in": "r²SCAN+rVV10", "starting_structure": "a calculated one from the Alexandria database"}, "ground_state": {"method": "r²SCAN+rVV10", "program": "our DFT code", "energy_above_hull_meV_per_atom": 52, "magnetic_order": "none"}, "notes_on_the_results": {"notes": ["Part of Tl 6p lies far down, among the s bands, which pull its lower mark down to −12.1 eV, and can pull its centre too, which comes out at −4.26 eV, so neither is given as a value.", "Part of Ta 5d lies far down, among the s bands, which pull its lower mark down to −9.3 eV, and can pull its centre too, which comes out at −3.05 eV, so neither is given as a value."]}, "run_times": {"this_property": ["Our DFT code, r²SCAN+rVV10 single point with density of states (8 atoms, 5×5×5 k-mesh, 11×11×11 k-mesh for the density of states): 58 s on 16 vCPUs (Intel Xeon)."]}}